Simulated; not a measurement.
{"formula": "GaAs", "space_group": "F-43m", "property": "point defect", "of": {"defect": "Sn on As's site"}, "method": {"name": "DD-RSH-CAM supercell at one k-point, with the atoms relaxed from where r²SCAN left them after a search in PBEsol, and corrected for its size, with r²SCAN's changes of energy in a larger supercell of 128 atoms", "program": "VASP 6.6.1, with our DFT code for the band gap and the permittivities, and pydefect 0.10.1 for the correction", "known_error": "Four deep acceptors' levels were 0.4 to 1.2 eV deeper than measured; those tests had no larger supercell and no relaxation in the hybrid. This method failed a later check on impurities of many sorts, though it would have passed without the cases in Ge. It missed 6 of 24 measured levels, and we allowed at most a fifth. With each missed one put at a band edge, it was off by 19% of the gap on average, and a guess of mid-gap by 28%. That leaves out 82 more, which it hadn't settled or hadn't been run for. Of the 17 in hosts other than Ge it missed 3, and was off by 14%, against that guess's 25%."}, "notes": ["Charges from +1 to −1 were calculated, in a supercell of 54 atoms whose images lie 12.0 Å apart. There, at one mean-value k-point, away from Γ, VASP relaxed nine defect structures with PBEsol, and then, with r²SCAN, the best at each charge that the defect held. A relaxation stops, often at its first step in the second functional, once it is predicted to gain under 4 meV more in the first or 8 meV in the second, and that gain is counted. One that runs out of steps may have up to 50 meV left. The size correction (after Kumagai and Oba) uses a static permittivity of 13.6.", "Each charge's spin was chosen at a k-point that splits degenerate levels, and in PBEsol unless another came close there, so a higher one may be the true one. Only the nearest neighbours are listed, so longer bonds may be left out."], "caution": "Some of these results are doubtful; see the notes after them.", "structure": {"cell": {"a": 5.666}, "sites": [["Ga", "4a", 0, 0, 0], ["As", "4c", 0.25, 0.25, 0.25]], "relaxed_in": "r²SCAN", "starting_structure": "a measured one from the Crystallography Open Database"}, "values": {"host_band_gap_eV": 1.53, "stable_charges": [1, 0, -1], "transition_levels": [{"charges": "+1/0", "above_valence_band_eV": 0.17, "below_conduction_band_eV": 1.36}, {"charges": "0/-1", "above_valence_band_eV": 0.55, "below_conduction_band_eV": 0.98}], "capture_of_a_carrier": {"charge_before": 0, "captures": "electron", "zero_phonon_line_eV": 0.98, "relaxation_energy_eV": 0.23, "mean_phonon_energy_meV": 28, "huang_rhys_factor": 8.2, "classical_barrier_to_nonradiative_capture_eV": 0.63, "emission_peak_if_radiative_eV": 0.76, "emission_width_at_300_K_eV": 0.27}}, "measured": ["Measured on GaAs (F-43m): defect level above the valence band 167 meV (for Sn, acceptor, As site).", "Measured on GaAs (F-43m): defect level above the valence band 171 meV (for Sn, acceptor on As site).", "Measured on GaAs (F-43m): defect level above the valence band 171 meV (for Sn, acceptor, As site).", "Measured on GaAs (zincblende, F-43m): defect level above the valence band 167 meV (for Sn, acceptor).", "Measured on GaAs (zincblende, F-43m): defect level above the valence band 0.17 eV (for Sn, acceptor).", "Measured on GaAs (zincblende, F-43m): defect level below the conduction band 0.006 eV (for Sn, donor).", "Measured on GaAs (F-43m): defect level below the conduction band 0.00582 eV (for Sn, donor).", "Measured on GaAs (F-43m): defect level below the conduction band 5.817 meV (for Sn, donor).", "Measured on GaAs (F-43m): defect level below the conduction band 5.8 meV, or 0.0058 eV (for Sn, shallow donor, approximate value).", "Measured on GaAs (F-43m): defect level below the conduction band 0.006 eV (for Sn, simple donor)."], "ground_state": {"method": "r²SCAN", "program": "our DFT code", "energy_above_hull_meV_per_atom": 0, "magnetic_order": "none"}, "notes_on_the_results": {"notes": ["VASP then relaxed the perfect cell and three of the defect's structures in DD-RSH-CAM, on the same lattice. The perfect cell's atoms hardly moved. The valence-band top is the perfect cell's highest level, moved by r²SCAN's step from its k-point to the true top, and the gap of 1.5 eV is DD-RSH-CAM's by our DFT code. DD-RSH-CAM's share of exact exchange falls from 100% at short range to 9% at long range, which is the inverse of the crystal's electronic permittivity, and is half way between at 0.4 Å.", "With r²SCAN, VASP also relaxed the states that are stable or nearly so in a larger supercell, of 128 atoms whose images lie 16.0 Å apart, and corrected them likewise. That changed their energies by −0.05 eV at +1, +0.05 eV at 0 and −0.06 eV at −1. DD-RSH-CAM wasn't run in that cell, and its energies at those charges are given the same changes. A still larger cell might move a level by up to as much again, either way.", "As the Fermi level rises through the gap, the defect's charge goes from +1 to 0, then −1. (+1/0) lies 0.17 eV above the valence-band top and 1.36 eV below the conduction-band bottom. (0/−1) lies 0.55 eV above the valence-band top and 0.98 eV below the conduction-band bottom.", "Counting from the valence-band top, the study from r²SCAN's energies, in HSE06's gap of 1.4 eV, has (+1/0) at 0.00 eV; (0/−1) at 0.42 eV. That puts (+1/0) 1.35 eV and (0/−1) 0.93 eV below HSE06's conduction-band bottom.", "At a charge of −1, it has 4 Ga at 2.54 Å, where As had 4 Ga at 2.45 Å. At a charge of 0, with one unpaired electron, it has 4 Ga at 2.54 to 2.62 Å, where As had 4 Ga at 2.45 Å. At a charge of +1, with two unpaired electrons and 33% of the atoms' spin on one Sn, it has 4 Ga at 2.61 to 2.71 Å, where As had 4 Ga at 2.45 Å.", "The defect's own relaxation in DD-RSH-CAM gained 0.04 eV at +1, 0.03 eV at 0 and 0.01 eV at −1.", "At a charge of 0 the defect can capture an electron from the conduction-band bottom, which frees 0.98 eV. The atoms then move, by 1.8 amu^½ Å in mass-weighted distance, and give 0.23 eV to phonons, so the emission peaks at 0.76 eV. Of that relaxation, 0.03 eV is the correction for the cell's size, mostly for the ions' polarisation beyond it. The motion and its forces are only those within the cell. By the forces that set off that motion, the phonons' mean energy is 28 meV, and so the Huang–Rhys factor is 8.2. That makes the band 0.19 eV wide at half its height in the cold, and 0.27 eV at 300 K. The two states' parabolas cross 0.63 eV up, which is the classical barrier to capture without light. Any error in DD-RSH-CAM's gap passes into these energies. Stiff modes rule the phonons' mean energy, so the Huang–Rhys factor is a lower bound. This hybrid's light wasn't checked against measurement.", "In r²SCAN another spin lay about as low at a charge of +1. The hybrid wasn't run with that spin, so such a charge may be more stable than it seems here.", "The functionals r²SCAN, HSE06 and DD-RSH-CAM agree that this defect can turn positive (a donor level) or negative (an acceptor level), and that it is stable at a charge of +1, 0 and −1. A level counts here however deep it is, and needn't dope the crystal. Of the levels that can be compared, (+1/0) differs most: r²SCAN, HSE06 and DD-RSH-CAM put it 0%, 5% and 11% of the way up their gaps, and differ by 11% of the gap. These results aren't independent: each hybrid starts from r²SCAN's structures and spins and tries no other charge, and r²SCAN takes HSE06's band edges.", "The remaining notes are on the crystal's structure and ground state.", "At its size, the gap in r²SCAN is typically 20 to 40% too narrow, by our tests, and can be under half the real one."]}, "run_times": {"this_property": ["Our DFT code, r²SCAN DFPT permittivity and Born charges with their ground state (2 atoms, 8×8×8 k-mesh, further k-points of its own for the field's response): 8 s on 4 vCPUs (Intel Xeon).", "Our DFT code, RPA@r²SCAN dielectric matrix at one q-point with its ground state (2 atoms, 2×2×2 k-mesh, 408 empty bands, 150 eV screening cutoff): 3 s on 4 vCPUs (Intel Xeon).", "Our DFT code, DD-RSH-CAM single point (2 atoms, 7×7×7 k-mesh): 7 s on 16 vCPUs (Intel Xeon).", "Our DFT code, DD-RSH-CAM's screened stand-in single point with band energies (2 atoms, 7×7×7 k-mesh, bands at 1 k-point): 9 s on 16 vCPUs (Intel Xeon).", "Our DFT code, r²SCAN single point (2 atoms, 6×6×6 k-mesh): 3 s on 4 vCPUs (AMD EPYC).", "Our DFT code, HSE06 single point with band energies (2 atoms, 7×7×7 k-mesh, bands at 1 k-point): 8 s on 16 vCPUs (AMD EPYC).", "Our DFT code, r²SCAN single point with band energies (2 atoms, 7×7×7 k-mesh, bands at 4 k-points): 4 s on 4 vCPUs (AMD EPYC).", "Our DFT code, r²SCAN DFPT Γ-point phonons, permittivity and Born charges with their ground state (2 atoms, 8×8×8 k-mesh, further k-points of its own for the field's response): 16 s on 4 vCPUs (Intel Xeon).", "pydefect, finite-size charge corrections, 21 runs: 2 to 3 s each on 4 vCPUs (AMD EPYC), summing to 47 s.", "Its runs, timed or not, include those on the perfect crystal, and the semilocal search for the defect's structures."]}}